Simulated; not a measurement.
{"formula": "SiP2O7", "space_group": "Pa-3", "property": "a first look at the phonon spectrum and its stability", "method": {"name": "harmonic phonons in a learned potential, starting from the crystal as relaxed in r²SCAN", "program": "the learned potential PET-MAD", "settings": {"potential": "PET-MAD"}, "run_in": "PET-MAD", "by_quantity": ["highest phonon at Γ without LO–TO splitting: PET-MAD, harmonic, on a structure that the potential relaxed and DFT didn't"], "in_general": "The potential, and not DFT, relaxes the crystal. Force constants come from moving each atom in a supercell. A potential has no electric fields or spins, so the LO–TO splitting is missing. In PET-MAD, 14 of 217 non-magnetic crystals known at room temperature have imaginary modes, and nine in ten of the stable ones' entropies lie within 8% of measured ones (CRC Handbook; Robie and Hemingway, 1995). The potential gives the forces, and no DFT is run. Our own scripts relax the crystal, and find the force constants and frequencies at the calculated wavevectors. phonopy interpolates, and the scripts sum over its modes.", "caveats": ["This is the small average cell, with straight P–O–P links. The real cubic crystal has a cell 27 times as large, in which most are bent."]}, "notes": ["Harmonic phonons in the learned potential PET-MAD, which learned r²SCAN, from moving each atom in a supercell at least 15 Å across. The potential itself relaxed the crystal, to 11.23 Å³ per atom, and every value here is for that structure, which DFT didn't relax. The potential has no electric fields, so a polar insulator's LO–TO splitting is missing, and the top of its spectrum may be too low.", "Dispersion: the lowest and highest modes' frequencies in cm⁻¹ along three lines from Γ, in the reciprocal axes of the conventional cell, up to the wave that doubles the primitive cell. A point with * is interpolated."], "caution": "Some of these results are doubtful; see the notes after them.", "values": {"has_no_imaginary_phonon_by_a_learned_potential": false, "lowest_optical_phonon_at_Γ_(negative_if_imaginary)_by_a_learned_potential_in_cm⁻¹": 90, "highest_phonon_at_Γ_without_the_LO_shift_by_a_learned_potential_in_cm⁻¹": 1315, "lowest_phonon_among_the_waves_that_double_the_cell_(negative_if_imaginary)_by_a_learned_potential_in_cm⁻¹": -77, "most_imaginary_phonon_(negative_or_0_if_there_is_none)_by_a_learned_potential_in_cm⁻¹": -77, "top_of_the_phonon_spectrum_by_a_learned_potential_in_cm⁻¹": 1340, "mean_phonon_frequency_by_a_learned_potential_in_cm⁻¹": null, "ratio_of_the_lowest_phonon_gap's_upper_edge_to_its_lower_(1_if_there_is_no_gap)_by_a_learned_potential": null, "zero-point_energy_by_a_learned_potential_in_meV_per_atom": null, "vibrational_entropy_at_298_K_by_a_learned_potential_in_J/(K·mol_of_atoms)": null, "harmonic_heat_capacity_at_298_K_by_a_learned_potential_in_J/(K·mol_of_atoms)": null}, "structure": {"cell": {"a": 7.66}, "sites": [["Si", "4a", 0, 0, 0], ["P", "8c", 0.3805, 0.3805, 0.3805], ["O", "4b", 0.5, 0.5, 0.5], ["O", "24d", 0.0612, 0.6943, 0.3971]], "relaxed_in": "r²SCAN", "starting_structure": "a calculated one from the Materials Project"}, "notes_on_the_results": {"notes": ["Stability: there are imaginary modes at 3 of the 4 wavevectors that were calculated. The lowest mode is 77i cm⁻¹ at R. It has 91% of its kinetic energy on O. O moves furthest. So in this potential the crystal would distort at 0 K. A potential can invent such a mode, and only DFT can settle it.", "At Γ the optical modes are at 90 (×2), 100 (×3), 108, 111 (×3), 136 (×3), 182, 205 (×3), 226 (×3), 230 (×2), 242, 245 (×2), 264 (×3), 265 (×3), 321 (×3), 360 (×3), 363 (×3), 379 (×3), 382, 390 (×2), 395 (×2), 398 (×3), 422 (×3), 426, 429 (×3), 430 (×2), 432 (×3), 436 (×3), 532 (×2), 554 (×3), 562 (×3), 597, 614 (×3), 635 (×3), 647 (×2), 662 (×3), 671, 689 (×3), 1011, 1013 (×3), 1114 (×2), 1118 (×3), 1160 (×3), 1163 (×3), 1170 (×3), 1174, 1174 (×2), 1186 (×3), 1222 and 1315 (×3) cm⁻¹. The whole spectrum's top is 1340 cm⁻¹.", "On the zone's boundary, where a wave doubles the cell, the lowest mode at each point is 77i cm⁻¹ at R, 63i cm⁻¹ at M and 56i cm⁻¹ at X.", "The following don't count as values, since they need every mode to be real. With every imaginary mode, which is 2.5% of all, taken as a real one of the same size, the sums over the zone give a mean frequency of 559 cm⁻¹, a zero-point energy of 103.9 meV per atom, and at 298 K an entropy of 14.3 and a heat capacity of 15.0 J/(K·mol of atoms). The lowest gap in the spectrum runs from 662 to 671 cm⁻¹.", "Along (ζ, 0, 0), ζ = 0: 0 (×3), 90 (×2), 100 (×3), 108, 111 (×3), 136 (×3), 182, 205 (×3), 226 (×3), 230 (×2), 242, 245 (×2), 264 (×3), 265 (×3), 321 (×3), …, 1174, 1174 (×2), 1186 (×3), 1222, 1315 (×3); ζ = 1/4*: 48i, 27, 43, 72, 74, 76, 100, 101, 108, 110, 117, 126, 145, 145, 152, …, 1197, 1248, 1316, 1316, 1336; ζ = 3/8*: 64i, 22i, 21, 63, 73, 90, 94, 109, 113, 114, 120, 136, 139, 142, 165, …, 1205, 1284, 1316, 1317, 1339; ζ = 1/2: 56i (×2), 40 (×2), 90 (×2), 109 (×2), 116 (×2), 123 (×2), 125 (×2), 172 (×2), 180 (×2), 193 (×2), 217 (×2), 242 (×2), 258 (×2), 264 (×2), 304 (×2), …, 1179 (×2), 1183 (×2), 1207 (×2), 1317 (×2), 1321 (×2).", "Along (ζ, ζ, 0), ζ = 0: as above; ζ = 1/4*: 63i, 47i, 33i, 47, 73, 87, 87, 94, 97, 113, 121, 133, 145, 149, 174, …, 1198, 1265, 1317, 1328, 1328; ζ = 3/8*: 74i, 64i, 60i, 23, 25, 61, 70, 79, 118, 131, 134, 138, 146, 152, 169, …, 1201, 1301, 1318, 1322, 1322; ζ = 1/2: 63i (×4), 48 (×4), 133 (×4), 168 (×4), 190 (×4), 240 (×4), 264 (×4), 296 (×4), 320 (×4), 341 (×4), 349 (×4), 377 (×4), 400 (×4), 415 (×4), 438 (×4), …, 1141 (×4), 1160 (×4), 1178 (×4), 1197 (×4), 1317 (×4).", "Along (ζ, ζ, ζ), ζ = 0: as above; ζ = 1/4*: 57i, 34i (×2), 8i, 34 (×2), 79, 92, 112 (×2), 122 (×2), 143 (×2), 179, 199 (×2), 199, 206 (×2), 213, 227 (×2), …, 1195 (×2), 1197, 1277, 1322 (×2), 1325; ζ = 1/2: 77i (×4), 97 (×4), 110 (×4), 156 (×4), 183 (×4), 240 (×4), 274 (×4), 282 (×4), 337 (×4), 359 (×4), 365 (×4), 368 (×4), 398 (×4), 401 (×4), 431 (×4), …, 1137 (×4), 1170 (×4), 1177 (×4), 1201 (×4), 1310 (×4)."], "on_the_method": {"caveats": ["Stability: there are imaginary modes at 3 of the 4 wavevectors that were calculated.", "The following don't count as values, since they need every mode to be real. With every imaginary mode, which is 2.5% of all, taken as a real one of the same size, the sums over the zone give a mean frequency of 559 cm⁻¹, a zero-point energy of 103.9 meV per atom, and at 298 K an entropy of 14.3 and a heat capacity of 15.0 J/(K·mol of atoms)."]}}, "run_times": {"this_calculation": ["The learned potential PET-MAD, relaxation, and finite-displacement phonons in a supercell (320 atoms, 240 displacements): 2.2 min on 16 vCPUs (AMD EPYC).", "phonopy, phonon spectrum and thermal properties from given force constants (40 atoms): 2 s on 4 vCPUs (AMD EPYC).", "phonopy, phonon dispersion from given force constants (40 atoms): 2 s on 4 vCPUs (AMD EPYC).", "Together these used 35 vCPU-minutes."]}}